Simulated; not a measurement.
{"formula": "Nb2WMn", "space_group": "Fm-3m", "property": "relaxed structure and formation energy", "method": {"name": "r²SCAN", "program": "our DFT code", "known_error": "On magnetic metals in our tests, it missed measured formation enthalpies by 0.08 eV per atom and volumes by 2% on average. Its competing phases and elements may have used any of our builds. Put on one zero, their energies agreed within 0.13 meV per atom in nine of ten, but about one magnetic run in fifty ended in another state."}, "notes": ["A learned potential took the relaxation's first steps, and DFT finished it. No distortion of lower symmetry was looked for, except any that an order of spins or orbitals brings, so the crystal may be unstable against one.", "The values with spin–orbit coupling rest on a further run, with no atom moved and the spins started along c. All the others leave it out.", "The hull is built from a list of measured and predicted phases of these elements, in the same method. Most of those were relaxed by a learned potential and then loosely by DFT, which in a few left the potential's cell as it was.", "In our tests the cohesive energies of 22 transition metals missed by 0.4 eV per atom on average, and a compound carries its elements' errors in proportion.", "The states at the Fermi level are averaged over about 0.1 eV.", "The formation energy is relative to bcc Nb, bcc W and antiferromagnetic δ-Mn (lower in r²SCAN than its usual form).", "Our list of phases has no other structure of this formula, so none was compared.", "r²SCAN can give a metal moments that are too large, or that the real one lacks, and can choose the wrong order."], "values": {"formation_energy_eV_per_atom": 0.054, "energy_above_hull_meV_per_atom": 97, "cohesive_energy_eV_per_atom": 5.96, "band_gap_eV": 0.0, "states_at_fermi_level_per_eV_per_atom": 0.61, "unenhanced_sommerfeld_coefficient_mJ_per_K2_per_mol_of_atoms": 1.45, "density_g_per_cm3": 10.94, "volume_Å3_per_atom": 16.12, "magnetic_order": "antiferromagnetic", "kind_of_order_is_decided_in_this_method": true, "net_moment_μB_per_formula_unit": 0.0, "formation_energy_with_spin_orbit_eV_per_atom": 0.063, "band_gap_with_spin_orbit_eV": 0.0, "states_at_fermi_level_with_spin_orbit_per_eV_per_atom": 0.62, "dimensions_of_bonding": 3, "is_polar": false, "nearest_neighbours_Å": {"Nb–Mn": 2.76, "Nb–W": 2.76}, "neighbours": {"Nb": "4 Mn at 2.76 Å, 4 W at 2.76 Å and 6 Nb at 3.18 Å", "W": "8 Nb at 2.76 Å and 6 Mn at 3.18 Å", "Mn": "8 Nb at 2.76 Å and 6 W at 3.18 Å"}, "lowest_mixture_of_other_formulas": [{"formula": "NbW", "space_group": "Fd-3m", "share_of_atoms": 0.5, "formation_energy_eV_per_atom": -0.058, "structure_is_from": "OQMD"}, {"formula": "NbMn2", "space_group": "Ama2", "share_of_atoms": 0.375, "formation_energy_eV_per_atom": -0.037}, {"formula": "Nb", "share_of_atoms": 0.125}], "energy_above_that_mixture_meV_per_atom": 97}, "structure": {"cell": {"a": 6.365}, "sites": [["Nb", "8c", 0.25, 0.25, 0.25], ["W", "4a", 0, 0, 0], ["Mn", "4b", 0.5, 0.5, 0.5]], "relaxed_in": "r²SCAN", "before_relaxation": {"source": "a calculated one from the Alexandria database", "space_group": "Fm-3m", "cell": {"a": 6.337}, "sites": [["Nb", "8c", 0.25, 0.25, 0.25], ["W", "4a", 0, 0, 0], ["Mn", "4b", 0.5, 0.5, 0.5]]}}, "repeats": [{"of": "relaxation and ground state", "report": ["VASP relaxed Nb₂WMn again in r²SCAN, from our DFT code's structure but with its own starting spins, with VASP's own PAW files and energies of the elements. Our DFT code's values are in brackets.", "It has space group Fm-3m, with a = 6.362 Å (6.365 Å).", "Formation energy: 0.057 eV per atom (0.054).", "Volume: 16.10 Å³ per atom (16.12).", "Gap: 0.00 eV (0.00).", "Net moment: 0.00 μB per formula unit (0.00).", "Largest site moment: 2.69 μB (2.72).", "Magnetism: antiferromagnetic, with no net moment. Spins are opposed in 2/3 of the Mn–Mn pairs at 4.50 Å and in none at 6.36 Å. The spins form alternating (100) layers, 3.2 Å apart. The moments within atomic spheres, whose radii are about 0.4 of each atom's shortest bond and so grow with it, are W ±0.08, Mn ±2.69 μB.", "This is the lowest state found from 11 collinear starts. On the structure relaxed from parallel spins, rougher runs with fewer k-points give the states these energies in meV per Mn, by the share of Mn–Mn pairs that are opposed: parallel (1.6 μB on Mn), 0; this order (2/3 at 4.47 Å and none at 6.32 Å), +12.1; 1/3 at 4.47 Å and 1/3 at 6.32 Å (2.1 μB on Mn), +35; 2/3 at 4.47 Å and 1/3 at 6.32 Å (2.0 μB on Mn), +50. With each relaxed and with the full k-points, this state lies 22 meV per Mn below parallel spins. The list leaves out further states, from +86 up."], "run_times": {"this_calculation": ["The learned potential PET-OMat, finite-difference Hessian to precondition DFT's relaxation, 10 runs: from 9 s to 11 s (both of those: 4 atoms) on 4 vCPUs (AMD EPYC), summing to 1.7 min."]}}], "run_times": {"relaxation_and_ground_state": ["The learned potential PET-OMat, first guess at the structure, which DFT may not use (4 atoms): 8 s on 4 vCPUs (Intel Xeon).", "Our DFT code, r²SCAN single point, 4 runs (4 atoms, spin-polarised): from 6 s (432 k-points, light settings) to 9 s (8×8×8 k-mesh, light settings) on 4 vCPUs (Intel Xeon), summing to 28 s.", "Our DFT code, r²SCAN relaxation, 3 runs (4 atoms, spin-polarised): from 13 s (8×8×8 k-mesh, 11 steps) to 19 s (8×8×8 k-mesh, 14 steps) on 4 vCPUs (Intel Xeon), summing to 51 s.", "Our DFT code, r²SCAN relaxation, 6 runs (spin-polarised): from 8 s (4 atoms, 15×15×15 k-mesh, 6 steps) to 24 s (8 atoms, 1,728 k-points, 4 steps) on 16 vCPUs (Intel Xeon), summing to 79 s.", "Our DFT code, r²SCAN single point, 9 runs: from 3 s (4 atoms, 8×8×8 k-mesh, light settings) to 25 s (8 atoms, 256 k-points, spin-polarised, light settings) on 4 vCPUs (Intel Xeon), summing to 1.9 min.", "Our DFT code, r²SCAN single point (8 atoms, 1,728 k-points, spin-polarised): 16 s on 16 vCPUs (Intel Xeon).", "Our DFT code, r²SCAN single point with band energies (8 atoms, 1,728 k-points, bands at 186 k-points, spin-polarised): 28 s on 16 vCPUs (Intel Xeon).", "Our DFT code, r²SCAN single point with density of states (8 atoms, 245 k-points, 1,960-point k-mesh for the density of states, spin-polarised): 13 s on 16 vCPUs (Intel Xeon).", "Our DFT code, r²SCAN+SOC single point with density of states (8 atoms, 245 k-points, 1,960-point k-mesh for the density of states): 26 s on 16 vCPUs (AMD EPYC).", "Together these used 56 vCPU-minutes."]}}